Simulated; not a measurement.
{"formula": "K2PrBr5", "space_group": "Pnma", "property": "band gap", "method": {"name": "HSE06, without phonons or spin–orbit coupling", "program": "our DFT code", "known_error": "In our tests on ten ionic halides to which it gave 4 to 6 eV, HSE06 was 1.1 to 2.6 eV narrower than the measured band gap."}, "notes": ["Real 4f levels can lie within the gap, and absorb light below it.", "Coordinates of k are in the reciprocal axes of the conventional cell.", "The remaining notes are on the crystal's structure and ground state.", "Pr is calculated as trivalent, with its 4f electrons held in the core, so their moment and levels are left out. Its PAW file is pslibrary's, regenerated with an added f projector that was set by agreement with VASP."], "structure": {"cell": {"a": 13.174, "b": 9.166, "c": 8.355}, "sites": [["K", "8d", 0.172, 0.0054, 0.0572], ["Pr", "4c", 0.0074, 0.25, 0.5816], ["Br", "4c", 0.0053, 0.25, 0.9378], ["Br", "4c", 0.1855, 0.25, 0.3684], ["Br", "4c", 0.2886, 0.25, 0.8345], ["Br", "8d", 0.0787, 0.5464, 0.6721]], "relaxed_in": "r²SCAN+rVV10", "starting_structure": "a calculated one from the Materials Project"}, "values": {"band_gap_eV": 5.09, "gap_type": "indirect", "valence_top_at": "Γ", "conduction_bottom_at": "zone-boundary point k = (0, 0, 0.5)", "least_direct_gap_eV": 5.13, "least_direct_gap_at": "zone-boundary point k = (0, 0, 0.5)"}, "ground_state": {"method": "r²SCAN+rVV10", "program": "our DFT code", "energy_above_hull_meV_per_atom": 0, "band_gap_eV": 4.36, "magnetic_order_without_4f_moments": "none"}, "run_times": {"this_property": ["Our DFT code, HSE06 single point with band energies (32 atoms, 4 k-points, bands at 6 k-points): 4.3 min on 32 vCPUs (AMD EPYC)."]}}